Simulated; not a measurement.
{"film": "amorphous In–Zn oxide (In:Zn = 5:1)", "defect": "one N in place of an O", "series": "N atoms in place of O in amorphous In–Zn oxide (In:Zn = 5:1), from site to site", "method": "Plane-wave PAW DFT in our DFT code, at the one k-point (¼, ¼, ¼) and at the film's own fixed lattice. r²SCAN found the structures, with the middle of a smooth cutoff at 330 eV in the searches and then at 540 eV. HSE06, DD-PBE0 and HISS are single points at those structures, at 510 eV. DD-PBE0 has 1/ε∞ = 0.244 of exact exchange, by the film's calculated ε∞, and HISS is a double range-separated hybrid. An even number of electrons was relaxed without spin, and then tested for a lower magnetic state in r²SCAN, but not in the hybrids. \"HSE06, relaxed\" is no single point, but has each structure converged again in HSE06. At each charge DFT relaxed starting structures about the site. Where a first round of those gave a form of the wanted sort, with an even number of electrons, a learned potential proposed more. The lowest form of that sort was taken, which needn't be the lowest in the cell. Where hops were searched, it then settled, step by step, into any lower minimum that it reaches with its charge kept, either over less than 0.2 eV or, if that minimum is no hop away, by a way no higher than its lowest hop. The film wasn't annealed about it. At −1 it's the ion N³⁻ at the chosen O's site, or within 2.5 Å of it. At 0 that N has one hole, and at +1 it's bonded to a neighbouring O, wherever the two then lie. A lone N with two holes, or one that is bonded to several O, wasn't searched. A single hole counts as trapped if two atoms have at least 0.45 of its spin in r²SCAN, by Hirshfeld's moments. r²SCAN tends to spread a hole, and to distort the film too little about it. It may find none where a hybrid would, and the hybrids' single points may bind one too weakly. That, or a missed form, would make the correlation energy U too low. A formation energy has the Fermi level at the same method's conduction edge, counts N from ½N₂ and O from ½O₂ at rest, and has Kumagai and Oba's correction for a charge's images. A level (q/q′) is the Fermi level at which those charges' lowest forms tie. Unless they say otherwise, levels are counted from the same method's conduction edge in the perfect cell, with its atoms at rest, so a positive one is in the band. The valence edge is that cell's highest filled level, and a level under it means that the holes would rather be in the band. Two charges' forms may lie at different places, and what is calculated from both then includes the energy of that move. The edges are from a 2×2×2 mesh through Γ. Electrons that spread over more than a quarter of the atoms are the band's, and give no value. Atoms' charges and spins, lengths and harmonic wavenumbers are r²SCAN's, the last with all but the defect's own atoms held. A free energy adds the ideal gases, those atoms' modes and an O₂'s spin states, less the chosen O's three modes for each O of the film that those atoms include or replace, and no other change in the film's vibrations or edges. To see whether the glass itself had relaxed, each of r²SCAN's forms was undone and relaxed, which can miss a gain. A form one hop away wasn't, and may include one. It's the end of a hop that was recorded, and others may end lower. In, Ga and Zn count as bonded to O, F or N within 2.65, 2.35 and 2.5 Å, and to Cl within 0.35 more. Two anions are bonded within 2.1 Å, or 2.3 with Cl. A metal's count of O leaves out an added O₂. Its bond to O is broken or made if it passes that length by 0.15 Å on both sides. Coordinates are in Å from the middle of the defect's anions, or from the O that has most of a lone hole, as are a form's distances to the chosen site and to other forms. The film's change leaves out any atom that is added or taken out, with its bonds.", "film's_making": "The film is modelled by 7 cubic, periodic and stoichiometric cells of 174 atoms, with no surface and no hydrogen of their own. A learned potential cooled each from a melt, at 30 K/ps from 1,900 to 700 K, at no pressure. Most compositions were cooled more slowly, but those like this one then tend to crystallise. 1 more of this film's cells was dropped for beginning to crystallise. r²SCAN relaxed the cells to zero pressure, though a cube keeps a shear stress of about 1 GPa, and aged them: it put a vacancy (neutral, and +2) or a proton at each O, or a hydride beside each metal atom, relaxed, undid that and relaxed again, and kept any form that was over 0.04 eV lower with no O–O or metal–metal bond. A wider search can still find lower ones. A sputtered or ALD film isn't made so, and its structure may differ.", "known_errors": "At 30 sites of ten such defects in three compositions, r²SCAN's search was repeated with up to twice the starts and other random shakes. Of their 55 forms, 51 kept their energy within 0.05 eV. The other four differed by 0.3 to 0.5 eV (20 to 35% of r²SCAN's mean gap), two each way, so a search can miss a lower form. In cells four times as large, relaxed again in r²SCAN at the lower cutoff and with no new search, 55 formation energies moved by 0.13 eV, and 39 levels by 0.12 (root mean squares; both about 9% of that gap). Those of charged added O, of two holes and of two trapped electrons moved by up to 0.5. At the same structures, 16 r²SCAN levels differed in VASP by 0.04 eV, and 47 formation energies by 0.08 (root mean squares; 3 and 6% of that gap). From each method's conduction edge, 27 two-electron levels of added O, and of N, F or Cl in an O's place, lay on average 0.60 eV higher in r²SCAN than in the RPA with G₀W₀'s edge, and 0.42 higher in HSE06 (20 and 14% of G₀W₀'s gap). DD-PBE0's and HISS's differed from the RPA's by 2 and 4% of it (root mean squares).", "lab_check": "No energy or level of this defect in an amorphous film was compared with a measurement, so those and their trends with composition are unchecked. In crystals, the enthalpies of making Zn₃N₂, GaN and InN from their metals' oxides and N₂, with O₂ given off, were compared with measured ones, at 298 K and with r²SCAN's harmonic modes. HSE06's were 8% too low (0.39 eV for each N; a root mean square), which misses our bar of 0.2 eV, DD-PBE0's 8%, r²SCAN's 6% and HISS's 3%. HSE06's changes between metals were off by 22% of the measured changes, within our bar of 50%. In crystalline ZnO, the (0/−1) level's depth under the conduction edge was compared with a measured optical threshold. HSE06's was 45% too shallow (0.95 eV), which misses our bar of 0.3 eV, r²SCAN's 72%, DD-PBE0's 30% and HISS's 27%, though a threshold can overstate a level's depth. There HSE06 puts most of the neutral form's hole on N, as is observed. The level's change between oxides is unchecked. HSE06's gap of amorphous InGaZnO₄ is 21% under measured ones, and DD-PBE0's and HISS's are 8 to 9% over.", "cell": {"atoms": "In60 Zn12 O102", "side_Å": 13.25, "film's_density_g/cm³": 6.63}, "site": "cell 4, site 123 (In4), an O that was chosen at random, apart from its cell's others", "that_O_in_the_perfect_film": {"its_metals_(and_how_many_O_each_has)": "In at 2.08 Å (5 O), In at 2.13 Å (5 O), In at 2.17 Å (6 O), In at 2.27 Å (5 O)", "Bader_charge_e": -1.29, "electron's_potential_energy_over_the_mean_at_O_eV": -0.26, "atoms_within_3.5_Å_of_it_xyz": "O 0.00 0.00 0.00; In 1.58 -0.58 1.23; In -0.64 1.94 0.60; In -0.91 -0.49 -1.90; In -1.61 -1.12 1.14; O -1.86 1.49 -1.11; O -1.33 0.74 2.29; O 0.39 -2.19 1.77; O -2.42 -1.43 -0.75; O 2.83 -0.99 -0.40; O 1.80 1.18 2.33; O 0.21 -2.24 -2.35; O 0.14 0.86 -3.22; O 0.52 3.24 -0.87"}, "cell's_gap_eV": {"r²SCAN": 0.75, "HSE06": 1.75, "DD-PBE0": 2.38, "HISS": 2.64, "HSE06, relaxed": 1.83}, "calculated_static_permittivity_in_the_correction": 15.4, "charges": [{"charge": "+1", "starting_structures": "33, of which 1 shared their charge with a band, or had no bond to hold it", "it_is": "N bonded to an O", "bonds": ["O–N at 1.488 Å"], "its_anions": [{"atom": "O", "its_metals_(and_how_many_O_each_has)": "In at 2.21 Å (5 O), In at 2.25 Å (6 O)", "Bader_charge_e": -0.88}, {"atom": "N", "its_metals_(and_how_many_O_each_has)": "In at 2.09 Å (4 O), In at 2.19 Å (4 O), In at 2.24 Å (4 O)", "Bader_charge_e": -0.85}], "from_the_chosen_site_Å": 2.21, "film's_change": {"furthest_move": "In by 0.72 Å", "move_over_0.5_Å": "1 In", "bonds_broken": "1 In–O", "bonds_made": "2 In–O"}, "atoms_within_3.5_Å_xyz": "O -0.31 0.10 0.67; N 0.31 -0.10 -0.67; In 0.19 1.84 -1.45; In -0.56 -2.13 -1.01; In 2.37 -0.82 -0.47; In -2.34 1.03 0.92; In 0.39 0.93 2.60; O 1.41 -2.65 -0.15; O 2.90 0.93 0.52; O -1.20 -2.77 0.78; O -3.09 0.03 -0.79; O -1.00 2.40 1.88; O 1.15 -0.98 2.87; O -1.87 2.57 -0.91; O -0.83 1.04 -3.19", "its_own_atoms'_wavenumbers_cm⁻¹": [816, 634, 475, 364, 299, 197], "highest_filled_Kohn–Sham_level,_where_it's_over_the_valence_edge_and_lies_at_the_defect,_from_the_conduction_edge_eV": {"r²SCAN": -0.56, "HSE06": -1.42, "DD-PBE0": -2.05, "HISS": -2.26, "HSE06, relaxed": -1.41}, "formation_energy_eV": {"r²SCAN": 5.38, "HSE06": 5.42, "DD-PBE0": 5.71, "HISS": 6.12, "HSE06, relaxed": 5.47}, "of_which_the_images'_correction_in_r²SCAN_eV": 0.07, "to_add_for_a_free_energy_eV": {"against": "1 bar of N₂ and 0.2 bar of O₂", "100 °C": -0.09}}, {"charge": "0", "starting_structures": "7, of which 1 shared their charge with a band, or had no bond to hold it", "its_anions": [{"atom": "N", "its_metals_(and_how_many_O_each_has)": "In at 2.10 Å (4 O), In at 2.14 Å (4 O), In at 2.20 Å (5 O), In at 2.39 Å (4 O)", "Bader_charge_e": -1.19, "spin": 0.67}], "atoms_with_at_least_0.1_of_the_hole's_spin": [{"atom": "N", "its_metals_(and_how_many_O_each_has)": "In at 2.10 Å (4 O), In at 2.14 Å (4 O), In at 2.20 Å (5 O), In at 2.39 Å (4 O)", "Bader_charge_e": -1.19, "spin": 0.67, "is_the_defect's_own_atom": true}, {"atom": "O", "its_metals_(and_how_many_O_each_has)": "In at 2.21 Å (4 O), In at 2.21 Å (4 O), In at 2.25 Å (6 O), In at 2.48 Å (5 O)", "Bader_charge_e": -1.24, "spin": 0.13, "from_the_first_Å": 2.71, "is_the_defect's_own_atom": false}], "from_the_chosen_site_Å": 0.11, "film's_change": {"furthest_move": "In by 0.15 Å"}, "atoms_within_3.5_Å_xyz": "N 0.00 0.00 0.00; In 1.50 -0.61 1.34; In -0.72 1.93 0.58; In -1.04 -0.53 -1.87; In -1.64 -1.30 1.17; O -1.99 1.47 -1.10; O -1.42 0.63 2.23; O 0.32 -2.26 1.85; O 2.73 -1.05 -0.35; O -2.54 -1.48 -0.69; O 1.76 1.10 2.49; O 0.09 -2.28 -2.31; O 0.02 0.83 -3.19; O 0.42 3.26 -0.88", "formation_energy_eV": {"r²SCAN": 4.99, "HSE06": 5.06, "DD-PBE0": 5.07, "HISS": 5.21, "HSE06, relaxed": 5.05}}, {"charge": "−1", "starting_structures": "24", "it_is": "a nitride ion", "its_anions": [{"atom": "N", "its_metals_(and_how_many_O_each_has)": "In at 2.06 Å (4 O), In at 2.10 Å (4 O), In at 2.12 Å (5 O), In at 2.18 Å (4 O)", "Bader_charge_e": -1.51}], "from_the_chosen_site_Å": 0.11, "film's_change": {"furthest_move": "O by 0.31 Å", "bonds_broken": "1 In–O"}, "atoms_within_3.5_Å_xyz": "N 0.00 0.00 0.00; In 1.62 -0.54 1.15; In -0.46 1.97 0.54; In -0.80 -0.44 -1.92; In -1.70 -0.87 1.04; O -1.80 1.66 -1.15; O -1.30 0.90 2.36; O -2.48 -1.30 -0.89; O 0.71 -2.26 1.85; O 2.96 -0.92 -0.47; O 1.86 1.24 2.30; O 0.29 -2.21 -2.42; O 0.19 0.94 -3.29", "its_own_atoms'_wavenumbers_cm⁻¹": [710, 578, 453], "highest_filled_Kohn–Sham_level,_where_it's_over_the_valence_edge_and_lies_at_the_defect,_from_the_conduction_edge_eV": {"r²SCAN": -0.57, "HSE06": -1.39, "DD-PBE0": -2.02, "HISS": -2.17, "HSE06, relaxed": -1.5}, "formation_energy_eV": {"r²SCAN": 4.6, "HSE06": 4.32, "DD-PBE0": 4.05, "HISS": 4.05, "HSE06, relaxed": 4.27}, "of_which_the_images'_correction_in_r²SCAN_eV": 0.1, "to_add_for_a_free_energy_eV": {"against": "1 bar of N₂ and 0.2 bar of O₂", "100 °C": -0.05}}], "between_the_charges'_forms_in_r²SCAN_Å": {"+1 and 0": 2.3, "+1 and −1": 2.2, "0 and −1": 0.2}, "levels_from_the_conduction_edge_eV": {"(+1/−1)": {"r²SCAN": -0.39, "HSE06": -0.55, "DD-PBE0": -0.83, "HISS": -1.03, "HSE06, relaxed": -0.6}, "(+1/0)": {"r²SCAN": -0.39, "HSE06": -0.36, "DD-PBE0": -0.64, "HISS": -0.91, "HSE06, relaxed": -0.42}, "(0/−1)": {"r²SCAN": -0.4, "HSE06": -0.74, "DD-PBE0": -1.02, "HISS": -1.16, "HSE06, relaxed": -0.77}}, "those_levels_over_the_valence_edge_eV": {"(+1/−1)": {"r²SCAN": 0.36, "HSE06": 1.2, "DD-PBE0": 1.55, "HISS": 1.61, "HSE06, relaxed": 1.23}, "(+1/0)": {"r²SCAN": 0.36, "HSE06": 1.39, "DD-PBE0": 1.74, "HISS": 1.74, "HSE06, relaxed": 1.41}, "(0/−1)": {"r²SCAN": 0.35, "HSE06": 1.01, "DD-PBE0": 1.36, "HISS": 1.48, "HSE06, relaxed": 1.05}}, "correlation_energy_U,_the_second_electron's_level_less_the_first's_eV": {"r²SCAN": -0.01, "HSE06": -0.38, "DD-PBE0": -0.38, "HISS": -0.26, "HSE06, relaxed": -0.35}, "stablest_of_these_charges_at_the_conduction_edge,_before_any_hop": {"r²SCAN": "−1", "HSE06": "−1", "DD-PBE0": "−1", "HISS": "−1", "HSE06, relaxed": "−1"}, "those_methods_agree_on_it": true, "formation_energy_of_this_site's_bare_vacancy,_before_any_settling_elsewhere,_by_charge_eV": {"+2": {"r²SCAN": 2.44, "HSE06": 2.54, "DD-PBE0": 3.11, "HISS": 3.68, "HSE06, relaxed": 2.62}, "0": {"r²SCAN": 3.52, "HSE06": 3.36, "DD-PBE0": 3.38, "HISS": 3.97, "HSE06, relaxed": 3.35}}, "energy_of_filling_it_from_½N₂,_with_electrons_at_the_conduction_edge_eV": {"from charge 0 to −1": {"r²SCAN": 1.08, "HSE06": 0.95, "DD-PBE0": 0.67, "HISS": 0.08, "HSE06, relaxed": 0.92}, "from charge +2 to −1": {"r²SCAN": 2.16, "HSE06": 1.77, "DD-PBE0": 0.94, "HISS": 0.37, "HSE06, relaxed": 1.65}}, "note_on_the_runs": "A run of rough relaxations has up to four, with the time of all and the steps of the longest.", "run_times": ["rough r²SCAN relaxations of a search, in our DFT code, 26 runs (174 atoms): 69 to 1,445 s each on 4 vCPUs (AMD EPYC, Intel Xeon).", "relaxations with a learned potential, and not DFT, 2 runs (174 atoms): 7 to 8 s each on one shared H100.", "r²SCAN relaxation and single point, in our DFT code, 3 runs (174 atoms): 186 to 540 s each on 8 vCPUs (AMD EPYC, AMD EPYC 9755).", "single points in HSE06, DD-PBE0, HISS, with the search for lower states, in our DFT code, 3 runs (174 atoms): 44 to 126 s each on one H100.", "HSE06 relaxation and single point, in our DFT code, 3 runs (174 atoms): 27 to 56 s each on one H100.", "r²SCAN force constants by finite differences, in our DFT code, 3 runs (174 atoms): 220 to 865 s each on 8 vCPUs (AMD EPYC, AMD EPYC 9755).", "the molecule N₂ in each method, with its modes, in our DFT code (2 atoms): 167 s on 8 vCPUs (AMD EPYC).", "the molecule O₂ in each method, in our DFT code (2 atoms): 76 s on one H200.", "rough r²SCAN relaxations of a search, in our DFT code (174 atoms): 12 s on one H200.", "r²SCAN relaxation and single point, in our DFT code (174 atoms): 16 s on one H200.", "single points in HSE06, DD-PBE0, HISS, with the search for lower states, in our DFT code (174 atoms): 54 s on one H200.", "HSE06 relaxation and single point, in our DFT code (174 atoms): 27 s on one H200.", "single points in r²SCAN, HSE06, DD-PBE0, HISS, with the search for lower states, in our DFT code (174 atoms): 130 s on one H200.", "single points in HSE06, with the search for lower states, in our DFT code (174 atoms): 44 s on one H200."]}